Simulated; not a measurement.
{"material": "amorphous SiO₂/largely crystalline HfO₂ with an oxide layer of Be", "family": "dipole layers between amorphous silica and largely crystalline hafnia", "design": {"dopant": "Be", "codopant": null, "share": 50}, "added_cations_1e14_per_cm2": {"Be": 7.26}, "method": "Learned potentials made this structure. NEP89 quenched the two films, and PET-MAD relaxed them, and then, with every mass set to 25 u, melted the middle of the stack at 5000 K, held it at 3200 K for 4.5 ps, cooled it to 1400 K in 9 ps and then to 100 K, and relaxed it. r²SCAN at 500 eV (PAW, Γ point, dipole correction) then relaxed it for up to 12 steps, towards 0.12 eV/Å. Atoms tagged 0 stayed where the potentials put them, and those tagged 2 moved as one body. The undoped stacks' and crystalline oxides' values were calculated beforehand in the DFT code, with the same PAW files. A threshold shift is the vacuum step of a blank, which is the same stack with a layer of HfO₂, less this stack's.", "check_against_measurements": "This method missed its check: for six elements, differences between mean shifts were 0.32 V off, where 0.25 was allowed and predicting no change gives 0.44. That supports a large change's direction, and not its size. The other quantities are unchecked. No measured shift was compared for Be.", "limits": "There is no silicon channel, gate metal or fixed charge, and the layer was put at the interface by hand. The potentials have no explicit long-range electrostatics. PET-MAD's energies favour large dipoles more than r²SCAN's do, so it probably exaggerates differences between layers. The slab's free faces can set its gap. The melt's height is fixed by an assumed volume for each oxide, which the added thickness mostly repeats.", "note": "This is one small glass. Its step scatters from glass to glass by 0.6 to 1.2 V, depending on the layer, so only the mean of many is a prediction. A state's shares are as the DFT code divides it among the atoms, and another division would give other shares.", "zero_of_the_shifts": "The blank only adds HfO₂ to HfO₂, which should shift nothing, yet its vacuum step lies 0.26 ± 0.05 V from that of the stack with no layer, for an unknown cause. So the zero of these shifts is unsure by about that much, and those from the blank were mostly more negative than the measured ones.", "threshold_shift_of_all_cells_V": {"mean": 0.151, "standard_error": 0.078, "cells": 127, "mean_from_the_stack_with_no_layer": 0.411}, "r2SCAN": {"vacuum_step_hafnia_less_silica_eV": -0.005, "slab_gap_eV": 4.213, "highest_filled_state_shares": {"O": 0.94, "Si": 0.02, "Hf": 0.01, "Be": 0.03}, "lowest_empty_state_shares": {"O": 0.7, "Si": 0.26, "Hf": 0.01, "Be": 0.03}, "threshold_shift_V": -0.911, "largest_force_left_eV_per_angstrom": 0.069, "dopants": {"Be": {"effective_coordination_number": 3.1, "oxygen_bond_angstrom": 1.559, "share_of_its_oxygens_on_Si": 0.45, "share_of_its_oxygens_on_Hf": 0.7}}, "Si_O_Si_bridges": 41, "oxygens_on_one_Si": 14, "O_O_bonds": 0}, "structure_from_the_learned_potentials": {"cell_angstrom": [10.5, 10.5, 28.0], "elements": "O O O O O O O O O O Si O O Si O Si O Si Si Si O O Si O Si Si O O O O O O O O O Si Si Si Si O O O O Si Si Si Si O O O O O O Si O Si Si Si O Si Si O O O Si O O O O O O O O O Hf O O Hf O O O O Hf Hf O Hf Hf O O O O O O O Hf Hf Hf O O O Hf O O O O Hf O O O O O Hf Hf O O O O Hf O O O Hf Hf O O Hf Hf O O O Hf O Hf O O Hf Hf O Hf O Hf O O O Be O Be Be Be Be O O Be O O O O O Be Be", "tags": "1111110101100110011011001100011111101000000011001010110101000101010000002122121222221111211211111221122111122212122222112121221122222111112122111111111111111111", "positions_angstrom": [[2.046, 5.251, 10.183], [1.968, 7.924, 11.065], [8.712, 9.453, 10.595], [0.762, 10.353, 10.833], [10.185, 4.334, 10.765], [7.523, 4.832, 16.621], [4.453, 9.65, 6.957], [6.146, 1.332, 15.616], [8.537, 1.467, 6.508], [8.789, 6.752, 10.969], [2.643, 6.439, 11.12], [7.376, 3.233, 5.195], [0.946, 4.693, 7.197], [1.968, 2.837, 13.52], [5.713, 0.172, 10.811], [6.876, 3.673, 9.119], [5.668, 2.308, 6.72], [4.871, 0.129, 12.222], [1.244, 3.84, 10.505], [7.638, 4.477, 6.236], [7.586, 4.616, 10.212], [6.983, 2.11, 9.58], [7.037, 1.801, 5.98], [3.736, 7.984, 9.016], [9.075, 10.274, 15.433], [10.026, 10.102, 9.774], [4.227, 7.091, 6.609], [0.634, 2.072, 6.789], [2.06, 8.692, 7.09], [10.38, 7.076, 13.374], [2.308, 5.879, 12.594], [4.269, 6.51, 10.947], [2.723, 8.688, 15.674], [8.65, 10.138, 16.977], [9.862, 8.101, 19.302], [10.15, 5.696, 7.221], [7.889, 8.121, 11.112], [1.544, 3.213, 7.526], [5.978, 0.838, 9.368], [6.539, 0.26, 5.604], [0.088, 8.867, 8.923], [5.784, 6.479, 8.586], [7.687, 3.846, 7.734], [4.573, 2.698, 7.846], [6.833, 8.87, 13.978], [5.072, 7.297, 9.783], [0.469, 8.68, 7.341], [9.09, 5.178, 6.096], [6.385, 8.014, 10.49], [5.279, 3.87, 8.761], [3.36, 10.109, 11.776], [10.352, 9.984, 6.565], [1.683, 3.038, 11.886], [1.889, 9.456, 11.652], [9.738, 0.863, 8.695], [7.673, 4.442, 14.967], [5.798, 6.813, 6.978], [9.045, 5.338, 10.181], [4.536, 1.378, 8.802], [9.944, 0.983, 7.095], [3.575, 8.362, 7.427], [7.808, 8.046, 12.798], [6.461, 5.6, 6.15], [1.247, 10.499, 17.179], [6.073, 9.755, 6.82], [2.265, 1.371, 14.171], [9.519, 5.755, 8.714], [6.605, 8.215, 6.668], [3.15, 3.108, 7.186], [6.627, 10.364, 8.236], [1.504, 2.949, 9.114], [10.481, 7.232, 6.824], [4.624, 1.444, 20.987], [2.71, 10.49, 19.281], [1.122, 8.165, 22.377], [1.119, 9.419, 20.794], [7.891, 10.048, 14.376], [6.37, 5.58, 21.276], [6.14, 4.153, 14.461], [1.124, 6.693, 20.989], [6.37, 4.206, 22.747], [8.118, 9.421, 20.794], [9.871, 5.582, 21.277], [4.623, 2.913, 22.378], [3.283, 3.769, 13.935], [1.071, 4.082, 18.633], [1.644, 10.185, 15.202], [8.095, 2.145, 17.558], [8.121, 6.696, 20.987], [6.462, 5.568, 18.958], [2.888, 5.084, 19.161], [1.124, 4.168, 20.797], [4.189, 0.543, 17.511], [4.597, 6.076, 17.043], [6.608, 6.76, 16.928], [2.604, 6.854, 16.755], [1.112, 9.04, 18.732], [2.873, 1.766, 22.804], [2.871, 4.207, 22.755], [9.918, 0.07, 19.157], [6.052, 1.612, 17.565], [9.866, 1.767, 22.804], [2.873, 7.017, 22.805], [6.229, 3.099, 18.932], [8.196, 5.783, 14.263], [5.011, 2.624, 14.754], [9.864, 2.901, 19.158], [6.371, 9.457, 22.752], [8.122, 1.449, 20.978], [4.621, 6.696, 20.985], [0.789, 7.371, 17.499], [9.869, 0.331, 21.278], [4.743, 4.502, 18.449], [6.37, 7.014, 22.804], [9.871, 7.017, 22.803], [4.627, 9.42, 20.792], [4.618, 4.168, 20.796], [2.871, 0.331, 21.277], [1.75, 2.25, 18.183], [6.177, 8.311, 18.172], [1.12, 1.444, 20.994], [4.549, 9.454, 18.704], [4.623, 8.165, 22.376], [10.347, 3.373, 16.665], [2.872, 9.458, 22.746], [8.121, 2.915, 22.373], [10.073, 1.51, 17.713], [10.253, 9.174, 15.061], [8.121, 4.173, 20.791], [6.376, 1.764, 22.801], [8.12, 8.165, 22.378], [9.87, 4.208, 22.748], [6.374, 0.328, 21.276], [3.057, 8.127, 18.402], [1.282, 9.351, 13.172], [8.128, 3.936, 18.595], [8.183, 9.075, 18.669], [6.417, 0.131, 19.071], [1.121, 2.917, 22.381], [4.865, 1.504, 13.026], [2.872, 5.579, 21.281], [9.866, 9.458, 22.749], [9.846, 5.412, 18.938], [1.798, 4.904, 16.874], [8.858, 6.745, 13.408], [6.491, 7.906, 15.206], [9.862, 6.896, 18.232], [2.953, 5.27, 13.892], [9.887, 2.757, 15.156], [1.264, 6.465, 13.636], [8.44, 7.347, 17.517], [4.699, 3.161, 16.869], [0.965, 4.091, 15.906], [0.775, 3.513, 14.419], [2.197, 6.218, 14.825], [10.018, 1.122, 15.407], [8.556, 3.18, 14.645], [5.591, 9.45, 13.128], [0.123, 8.516, 13.729], [2.637, 0.964, 18.042]]}, "structure_after_r2SCAN": {"cell_angstrom": [10.5, 10.5, 28.0], "elements": "O O O O O O O O O O Si O O Si O Si O Si Si Si O O Si O Si Si O O O O O O O O O Si Si Si Si O O O O Si Si Si Si O O O O O O Si O Si Si Si O Si Si O O O Si O O O O O O O O O Hf O O Hf O O O O Hf Hf O Hf Hf O O O O O O O Hf Hf Hf O O O Hf O O O O Hf O O O O O Hf Hf O O O O Hf O O O Hf Hf O O Hf Hf O O O Hf O Hf O O Hf Hf O Hf O Hf O O O Be O Be Be Be Be O O Be O O O O O Be Be", "tags": "1111110101100110011011001100011111101000000011001010110101000101010000002122121222221111211211111221122111122212122222112121221122222111112122111111111111111111", "positions_angstrom": [[1.993, 5.336, 10.032], [1.942, 8.019, 10.951], [8.629, 9.493, 10.478], [0.667, 10.403, 10.82], [10.163, 4.404, 10.754], [7.23, 5.112, 16.392], [4.453, 9.65, 6.957], [5.941, 1.616, 15.401], [8.537, 1.467, 6.508], [8.701, 6.819, 10.921], [2.556, 6.508, 11.017], [7.376, 3.233, 5.195], [0.946, 4.693, 7.197], [1.802, 3.07, 13.425], [5.722, 0.196, 10.799], [6.876, 3.673, 9.119], [5.668, 2.308, 6.72], [4.74, 0.293, 12.111], [1.213, 3.926, 10.435], [7.638, 4.477, 6.236], [7.565, 4.635, 10.201], [6.991, 2.109, 9.553], [7.037, 1.801, 5.98], [3.736, 7.984, 9.016], [8.864, 10.584, 15.174], [9.983, 10.107, 9.747], [4.227, 7.091, 6.609], [0.634, 2.072, 6.789], [2.06, 8.692, 7.09], [10.244, 7.313, 13.262], [2.076, 5.953, 12.449], [4.198, 6.51, 10.935], [2.615, 8.993, 15.641], [8.417, 10.435, 16.706], [9.555, 8.462, 19.061], [10.15, 5.696, 7.221], [7.806, 8.193, 11.036], [1.544, 3.213, 7.526], [5.978, 0.838, 9.368], [6.539, 0.26, 5.604], [0.088, 8.867, 8.923], [5.784, 6.479, 8.586], [7.687, 3.846, 7.734], [4.573, 2.698, 7.846], [6.661, 9.088, 13.822], [5.035, 7.278, 9.78], [0.469, 8.68, 7.341], [9.09, 5.178, 6.096], [6.305, 8.062, 10.442], [5.279, 3.87, 8.761], [3.272, 10.275, 11.573], [10.352, 9.984, 6.565], [1.666, 3.13, 11.781], [1.85, 9.539, 11.568], [9.738, 0.863, 8.695], [7.398, 4.725, 14.747], [5.798, 6.813, 6.978], [9.006, 5.388, 10.182], [4.536, 1.378, 8.802], [9.944, 0.983, 7.095], [3.575, 8.362, 7.427], [7.68, 8.243, 12.69], [6.461, 5.6, 6.15], [0.925, 10.821, 16.933], [6.073, 9.755, 6.82], [2.137, 1.626, 14.087], [9.519, 5.755, 8.714], [6.605, 8.215, 6.668], [3.15, 3.108, 7.186], [6.627, 10.364, 8.236], [1.504, 2.949, 9.114], [10.481, 7.232, 6.824], [4.3, 1.856, 20.699], [2.402, 10.882, 18.991], [0.798, 8.578, 22.089], [0.795, 9.831, 20.505], [7.682, 10.315, 14.125], [6.046, 5.993, 20.988], [5.868, 4.472, 14.21], [0.8, 7.106, 20.701], [6.046, 4.618, 22.458], [7.794, 9.833, 20.506], [9.547, 5.995, 20.988], [4.299, 3.326, 22.09], [3.073, 4.027, 13.866], [0.745, 4.442, 18.364], [1.535, 10.422, 15.065], [7.795, 2.454, 17.343], [7.797, 7.109, 20.698], [6.15, 5.919, 18.703], [2.562, 5.502, 18.827], [0.801, 4.58, 20.509], [3.867, 0.893, 17.198], [4.318, 6.376, 16.826], [6.328, 7.059, 16.774], [2.341, 7.126, 16.648], [0.804, 9.384, 18.492], [2.549, 2.178, 22.516], [2.547, 4.619, 22.467], [9.584, 0.439, 18.886], [5.764, 1.953, 17.334], [9.543, 2.18, 22.516], [2.549, 7.43, 22.516], [5.931, 3.446, 18.702], [8.007, 6.041, 14.087], [4.808, 2.889, 14.529], [9.581, 3.25, 18.886], [6.047, 9.87, 22.464], [7.798, 1.861, 20.69], [4.298, 7.108, 20.697], [0.488, 7.721, 17.254], [9.545, 0.744, 20.989], [4.443, 4.821, 18.206], [6.046, 7.427, 22.515], [9.547, 7.429, 22.514], [4.304, 9.832, 20.504], [4.295, 4.581, 20.507], [2.547, 0.744, 20.988], [1.46, 2.625, 17.862], [5.861, 8.663, 17.93], [0.796, 1.856, 20.705], [4.221, 9.805, 18.423], [4.299, 8.577, 22.088], [9.974, 3.718, 16.379], [2.548, 9.87, 22.457], [7.797, 3.328, 22.085], [9.775, 1.844, 17.435], [10.081, 9.526, 14.811], [7.798, 4.585, 20.503], [6.052, 2.176, 22.513], [7.797, 8.578, 22.09], [9.546, 4.621, 22.46], [6.05, 0.741, 20.988], [2.732, 8.444, 18.286], [1.321, 9.416, 13.103], [7.839, 4.262, 18.349], [7.884, 9.429, 18.415], [6.077, 0.489, 18.798], [0.797, 3.329, 22.093], [4.696, 1.719, 12.809], [2.548, 5.991, 20.993], [9.542, 9.871, 22.461], [9.538, 5.774, 18.659], [1.44, 5.239, 16.572], [8.729, 7.001, 13.309], [6.311, 8.136, 15.033], [9.565, 7.262, 17.978], [2.802, 5.531, 13.8], [9.569, 3.055, 14.895], [1.133, 6.706, 13.478], [8.146, 7.681, 17.298], [4.444, 3.486, 16.602], [0.622, 4.386, 15.649], [0.534, 3.767, 14.182], [2.134, 6.621, 14.626], [9.723, 1.465, 15.146], [8.243, 3.452, 14.354], [5.351, 9.604, 13.053], [0.035, 8.74, 13.604], [2.349, 1.345, 17.76]]}, "run_times": ["melt and quench of 2 cells with the learned potential PET-MAD, 64 runs (160 atoms): 2,552 to 5,423 s each on 4 vCPUs (AMD EPYC, Intel Xeon).", "r²SCAN relaxation, 127 runs (160 atoms): 100 to 763 s each on 16 vCPUs (AMD EPYC, Intel Xeon).", "HSE06 single point, 4 runs (160 atoms): 381 to 795 s each on 16 vCPUs (AMD EPYC, Intel Xeon)."]}